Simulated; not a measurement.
{"material": "amorphous In₈₉Hf₁₁ oxide", "family": "amorphous oxide semiconductors", "design": {"base": "In", "second": "Hf", "second_percent": 11, "third": null, "third_percent": 0, "fourth": null, "fourth_percent": 0}, "nominal_atomic_percent": {"Hf": 4.31, "In": 34.83, "O": 60.86}, "method": "The learned potential PET-MAD-S 1.6 cooled 6 melts of about 98 atoms (starting temperature 3100 to 3500 K) at 70 to 220 K/ps, with its pressure corrected to DFT's, to 45% of their starting temperature, and then to 300 K in a few ps. r²SCAN+rVV10 then relaxed each glass's atoms and volume at 0 K. Springs kept the hot anions from pairing. So fast a quench leaves more disorder than a real glass has, and the composition may really crystallise or unmix. VASP then calculated the cells in r²SCAN+rVV10 at one k-point, without spin. A cell counts as relaxed if no force is over 0.15 eV/Å. A learned potential proposes how the ions follow a strain or a field, and directions in which it slides are pinned. That can leave one cell's modulus a fifth too high. The moduli are Voigt's averages, an upper bound. Neighbours are counted within 1.32 times the cation's usual distance to its three nearest anions, and their means are over the cations. The mean bond length averages each kind of bond's median. The formation energy is from the elements' crystals and molecules, whose runs had their own cutoff and k-meshes, with no correction. The electrons' responses are plain r²SCAN's. ε∞ is from our DFT code, by perturbation theory on a 3×3×3 mesh, with the cells as VASP had relaxed them. The ions' part of κ is VASP's, with Born charges from a finite field at one k-point. The spectrum is VASP's, of independent electrons on a 3×3×3 mesh, with the empty bands raised by HSE06's shift. Tauc's line is fitted where α is 30,000 to 200,000 per cm, and no gap is given where it ends well below the cells' lowest transitions. The index is at 633 nm, from our DFT code's ε∞, with that spectrum's dispersion.", "check_against_measurements": {"summary": "Against measurements on dense films and bulk glasses of oxides and oxynitrides, this method's mean error, and its root-mean-square error in a change, were: density 1% low and 5% (45 cases); Young's modulus 18% low and 21% (29 cases); index 1% high and 3% (34 cases); dielectric constant κ 3% low and 37% (76 cases); Tauc gap 13% low and 23% (31 cases, and 1 with no value). Over amorphous materials of all sorts, they were 1% high and 2% for 50 bond lengths, and 1% high and 13% for 53 coordination numbers. No formation energy or thermal conductivity was compared. Those cases had ε∞ from VASP's finite field at one k-point, so the index and κ with our DFT code's ε∞ haven't been compared with measurements.", "properties": {"density": {"bar": "met", "least_change_taken_as_resolved": "12%"}, "Young's modulus": {"bar": "missed, with an error in a change of 21% (23% among films), against a bar of 11% and 64% for predicting no change", "least_change_taken_as_resolved": "26%"}, "refractive index": {"bar": "missed, with an error in a change of 4.1% among films, against a bar of 3.5% and 19% for predicting no change", "least_change_taken_as_resolved": "7%"}, "dielectric constant κ": {"bar": "missed, with an error in a change of 37% (45% among films), against a bar of 15% and 90% for predicting no change", "least_change_taken_as_resolved": "57%"}, "mean bond length": {"bar": "missed, with an error in a change of 2.7% among films, against a bar of 2% and 22% for predicting no change", "least_change_taken_as_resolved": "4%"}, "mean coordination number": {"bar": "missed, with an error in a change of 13% (15% among films), against a bar of 10% and 69% for predicting no change", "least_change_taken_as_resolved": "17%"}}}, "density_g_per_cm3": {"mean": 7.094, "standard_error": 0.056, "cells": 5}, "youngs_modulus_gpa": {"mean": 108.316, "standard_error": 3.312, "cells": 5}, "refractive_index": {"mean": 2.164, "standard_error": 0.017, "cells": 3}, "static_dielectric_constant": {"mean": 17.285, "standard_error": 0.446, "cells": 3}, "mean_coordination": {"mean": 5.689, "standard_error": 0.049, "cells": 5}, "mean_bond_length_angstrom": {"mean": 2.15, "standard_error": 0.006, "cells": 5}, "formation_energy_ev_per_atom": {"mean": -2.017, "standard_error": 0.012, "cells": 5}, "reuss_lower_bound_on_youngs_modulus_gpa": 92.942, "neighbours": {"Hf": {"O": {"number": 6.19, "median_distance_angstrom": 2.099}}, "In": {"O": {"number": 5.628, "median_distance_angstrom": 2.157}}, "O": {"Hf": {"number": 0.433, "median_distance_angstrom": 2.099}, "In": {"number": 3.227, "median_distance_angstrom": 2.157}}}, "notes_on_the_results": {"remarks": ["2 of the 6 melts showed Bragg peaks at first, and ended amorphous only when cooled again, faster.", "Cell 1 gave no relaxation. The relaxation stalled.", "HSE06's highest filled and lowest empty levels at Γ, which may be a defect's, lie 2.43, 2.44, 2.10 eV apart in the cells. It puts the six levels on each side of the gap 1.05 eV further apart, on average, than r²SCAN does.", "No Tauc gap is given, since the fitted line ends below the cells' lowest transitions.", "The cells' own indices are 2.135, 2.161, 2.194, and those cells' mean density is 7.138 g/cm³."]}, "run_times": ["r²SCAN response to a field in our DFT code, 3 runs (97 to 102 atoms): 29 to 38 s each on one H100."]}